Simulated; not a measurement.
{"formula": "CaRhSb2", "space_group": "P4/nmm", "property": "magnetic moments under pressure", "method": {"name": "r²SCAN, from cells of slightly less and more volume with the shape and atoms relaxed, at 0 K", "program": "dft", "known_error": "In our tests of r²SCAN on three strongly magnetic metals, the net moment's fall with pressure was within 12% of the measured one in two of them, but three times too small in YFe₂, and in 29 crystals whose d ln m/d ln V was 1 or more, another meta-GGA found no magnetic order in half, and typically differed by a factor of two in the rest."}, "notes": ["The values leave out spin–orbit coupling."], "caution": "Some of these results are doubtful; see the notes after them.", "structure": {"origin_choice": 2, "cell": {"a": 4.361, "c": 10.179}, "sites": [["Ca", "2c", 0.25, 0.25, 0.2534], ["Rh", "2a", 0.75, 0.25, 0], ["Sb", "2b", 0.75, 0.25, 0.5], ["Sb", "2c", 0.25, 0.25, 0.8578]], "relaxed_in": "r²SCAN", "starting_structure": "a calculated one from the Alexandria database"}, "values": {"log_moment_slope_with_log_volume": 5.58, "hydrostatic_bulk_modulus_GPa": 51.1}, "ground_state": {"method": "r²SCAN", "program": "dft", "energy_above_hull_meV_per_atom": 71, "magnetic_order": "ferromagnetic", "kind_of_order_is_decided_in_this_method": false}, "notes_on_the_results": {"notes": ["With 2% less and more volume (steps of 0.02 in ln V), and the shape and atoms relaxed, in the same magnetic order, the pressure changes by +1.05 and −0.99 GPa, which is a bulk modulus of 51.1 GPa. Each 1% of volume changes a by 0.25% and c by 0.49%.", "The integral of the spin density's size, which is 0.08 μB per atom, changes by −13.55% when squeezed and by +8.77% when stretched, so d ln m/d ln V is 5.58. The net moment changes by −0.039 and +0.026 μB per formula unit.", "Its elastic constants didn't settle whether the structure is mechanically stable, and these results are for it with its symmetry kept.", "The remaining notes are on the crystal's structure and ground state.", "The magnetic order is undecided, since the lowest states are too close to rank with confidence. DFT often gives a metal weak moments that the real one lacks, so this one's may not be real."]}, "run_times": {"this_property": ["r²SCAN relaxation in a fixed cell, 7 runs (8 atoms, 486 k-points, spin-polarised): from 23 s (2 steps) to 74 s (4 steps) on 16 vCPUs (Intel Xeon), summing to 4.8 min."]}}